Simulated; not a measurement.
{"formula": "CrNi2Rh5", "space_group": "I4/mmm", "property": "relaxed structure and formation energy", "method": {"name": "r²SCAN", "program": "dft", "known_error": "On magnetic metals in our tests, it missed measured formation enthalpies by 0.08 eV per atom and volumes by 2% on average. Its competing phases and elements may have used any of our builds. Put on one zero, their energies agreed within 0.13 meV per atom in nine of ten, but about one magnetic run in fifty ended in another state."}, "notes": ["A learned potential took the relaxation's first steps, and DFT finished it. No distortion of lower symmetry was looked for, except any that an order of spins or orbitals brings, so the crystal may be unstable against one.", "The hull is built from a list of measured and predicted phases of these elements, in the same method. Most of those were relaxed by a learned potential and then loosely by DFT, which in a few left the potential's cell as it was.", "In our tests the cohesive energies of 22 transition metals missed by 0.4 eV per atom on average, and a compound carries its elements' errors in proportion.", "The states at the Fermi level are averaged over about 0.1 eV.", "A label such as Rh1 counts that element's sites, in the structure's order.", "The formation energy is relative to antiferromagnetic bcc Cr, ferromagnetic fcc Ni and fcc Rh.", "Our list of phases has no other structure of this formula, so none was compared.", "r²SCAN puts the magnetic metals Cr, Fe and Co too low in energy beside many of their compounds, so one that has been made can seem unstable, most of all where that element is among its competing phases. In our tests, the formation energies of CoSb, Co₂P, Zr₂Co, HfCo₂, FeGe, FeSi and Cr₃Si lay about 0.1 to 0.2 eV per atom above measured ones, but those of Pt's alloys with Cr or Fe (CrPt₃, FePt, FePt₃ and Fe₃Pt) lay about as far below.", "r²SCAN can give a metal moments that are too large, or that the real one lacks, and can choose the wrong order."], "structure": {"cell": {"a": 3.76, "c": 14.654}, "sites": [["Cr", "2a", 0, 0, 0], ["Ni", "4e", 0, 0, 0.2504], ["Rh", "2b", 0, 0, 0.5], ["Rh", "8g", 0, 0.5, 0.1284]], "relaxed_in": "r²SCAN", "before_relaxation": {"source": "a calculated one from the Alexandria database", "space_group": "I4/mmm", "cell": {"a": 3.792, "c": 14.76}, "sites": [["Cr", "2a", 0, 0, 0], ["Ni", "4e", 0, 0, 0.251], ["Rh", "2b", 0, 0, 0.5], ["Rh", "8g", 0, 0.5, 0.1268]]}}, "values": {"formation_energy_eV_per_atom": -0.053, "energy_above_hull_meV_per_atom": 25, "cohesive_energy_eV_per_atom": 5.05, "band_gap_eV": 0.0, "states_at_fermi_level_per_eV_per_atom": 1.01, "unenhanced_sommerfeld_coefficient_mJ_per_K2_per_mol_of_atoms": 2.37, "density_g_per_cm3": 10.96, "volume_Å3_per_atom": 12.95, "magnetic_order": "ferrimagnetic", "kind_of_order_is_decided_in_this_method": true, "net_moment_μB_per_formula_unit": 0.86, "dimensions_of_bonding": 3, "is_polar": false, "nearest_neighbours_Å": {"Ni–Rh": 2.59, "Cr–Rh": 2.66}, "neighbours": {"Cr": "12 Rh at 2.66 Å [cuboctahedron]", "Ni": "8 Rh at 2.59 Å and 4 Ni at 2.66 Å [cuboctahedron]", "Rh1": "4 Cr at 2.66 Å and 8 Rh at 2.66 Å [cuboctahedron]", "Rh2": "4 Ni at 2.59 Å, 6 Rh at 2.66 Å and 2 Cr at 2.66 Å [cuboctahedron]"}, "shortest_distances_of_other_pairs_Å": {"Cr–Ni": 3.67, "Cr–Cr": 3.76}, "lowest_mixture_of_other_formulas": [{"formula": "CrRh3", "space_group": "Pm-3m", "share_of_atoms": 0.5, "formation_energy_eV_per_atom": -0.155, "structure_is_from": "the Materials Project"}, {"formula": "Ni4Rh", "space_group": "I4/m", "share_of_atoms": 0.312, "formation_energy_eV_per_atom": -0.002, "structure_is_from": "Alexandria"}, {"formula": "Rh", "share_of_atoms": 0.188}], "energy_above_that_mixture_meV_per_atom": 25}, "run_times": {"relaxation_and_ground_state": ["The learned potential PET-OMat, first guess at the structure, which DFT may not use (8 atoms): 9 s on 4 vCPUs (AMD EPYC).", "r²SCAN single point, 6 runs (8 atoms): from 8 s (512 k-points, light settings) to 22 s (1,125 k-points, spin-polarised) on 4 vCPUs (AMD EPYC), summing to 81 s.", "r²SCAN single point, 3 runs (spin-polarised): from 6 s (16 atoms, 256 k-points, light settings) to 36 s (16 atoms, 480 k-points) on 16 vCPUs (AMD EPYC), summing to 66 s.", "r²SCAN relaxation, with its SCF unconverged (8 atoms, 400 k-points, spin-polarised, 1 step): 78 s on 16 vCPUs (AMD EPYC).", "r²SCAN relaxation (8 atoms, 400 k-points, spin-polarised, 6 steps): 4.5 min on 16 vCPUs (AMD EPYC).", "r²SCAN single point, 2 runs (16 atoms, spin-polarised, light settings): 3.8 min (256 k-points) and 6.2 min (288 k-points) on 16 vCPUs (AMD EPYC).", "r²SCAN relaxation (16 atoms, 200 k-points, spin-polarised, 5 steps): 24 s on 16 vCPUs (AMD EPYC).", "r²SCAN single point with band energies (8 atoms, 1,125 k-points, bands at 184 k-points, spin-polarised): 21 s on 16 vCPUs (AMD EPYC).", "Together these used 4.8 vCPU-hours."]}}